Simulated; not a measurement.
{"formula": "Co5Pt", "space_group": "Cmmm", "property": "optical response and colour of a metal", "method": {"name": "r²SCAN", "program": "dft", "known_error": "In our tests on 21 metals, its reflectance near 633 nm missed the measured one by 4 percentage points in the median, but by 19 to 28 in copper, TiN and AuAl₂, and in an earlier test by 38 in VN."}, "notes": ["The spectrum is that of independent particles, without local fields or spin–orbit coupling. The free electrons' damping isn't calculated, but taken as 0.1 eV. The transitions between bands are smeared by 0.1 eV, and their lifetimes, which would smooth peaks and dips, are left out.", "A reflectance is a flat surface's at normal incidence, and the colour is that of its mirror reflection in daylight. They and ε are means over polarisations. The film is free-standing and has that mean ε, and the sunlight is AM1.5G. The sphere is far smaller than the wavelength, and a value for a range is a mean over photon energy.", "These are the figures of the magnetic order that is given, and can change much with that order. The plasma energy and colour can be far off if the moments are false.", "The lowest plasmon is taken as the first energy at which ε₁ rises through zero with an ε₂ under 2, or under 5 if that zero is sharp.", "The remaining notes are on the crystal's structure and ground state.", "r²SCAN puts the magnetic metals Cr, Fe and Co too low in energy beside many of their compounds, so one that has been made can seem unstable, most of all where that element is among its competing phases.", "r²SCAN can give a metal moments that are too large, or that the real one lacks, and can choose the wrong order."], "values": {"unscreened_plasma_energy_of_free_electrons_eV": 6.52, "least_unscreened_plasma_energy_over_polarisations_eV": 6.42, "polarisation_of_plasmon_and_onset": "none, as they are those of the mean ε", "lowest_plasmon_eV": null, "interband_onset_eV": null, "reflectance_percent": {"450 nm": 61, "550 nm": 64, "633 nm": 65, "650 nm": 66}, "permittivity_at_633_nm": {"ε1": -10, "ε2": 22}, "interband_ε2": {"0.5 eV": 91, "0.75 eV": 74, "1 eV": 43, "1.25 eV": 32, "1.5 eV": 26, "2 eV": 22, "3 eV": 15, "5 eV": 5.4}, "plasmonic_quality_−ε1/ε2_at_633_nm": 0.46, "colour_CIELAB": {"L*": 84, "a*": 0, "b*": 2, "C*": 2}, "sunlight_absorbed_by_an_opaque_piece_percent": 29, "daylight_through_a_10_nm_film_percent": 19, "width_of_hyperbolic_range_eV": 0.0, "absorption_of_a_small_sphere_in_water_um2_per_um3": {"400 to 700 nm": 13, "700 to 1350 nm": 3.4}, "mean_interband_ε2_from_800_to_2500_nm": 50}, "structure": {"cell": {"a": 3.607, "b": 10.829, "c": 3.608}, "sites": [["Co", "2a", 0, 0, 0], ["Co", "4i", 0, 0.3275, 0], ["Co", "4j", 0, 0.172, 0.5], ["Pt", "2c", 0.5, 0, 0.5]], "relaxed_in": "r²SCAN", "starting_structure": "a calculated one from the Alexandria database"}, "ground_state": {"method": "r²SCAN", "program": "dft", "energy_above_hull_meV_per_atom": 37, "magnetic_order": "ferromagnetic"}, "notes_on_the_results": {"notes": ["The free electrons' plasma energy is 6.52 eV (6.4 along a, 6.4 along b and 6.7 along c). The mean ε₁ first rises through zero at 10.76 eV, but with an ε₂ of 2.3 that is too damped to count as a plasmon. With such a loss a zero counts only if its width is under a fifth of its energy, and this one's width is more than that energy. The mean ε has no plasmon up to 24 eV.", "The mean ε₂ of the transitions between bands is already over 1 at 0.3 eV, the lowest energy that is looked at, so no onset is given.", "The absorption of a small sphere of it in water has no strong, clear peak between 0.5 and 5 eV, but rises to 98 μm² per μm³ by 5 eV. The sphere's plasmon needs ε₁ near −3.5 and a small ε₂."]}, "run_times": {"this_property": ["r²SCAN single point with independent-particle optics (6 atoms, 1,344 k-points, 54 empty bands, spin-polarised): 41 min on 4 vCPUs (AMD EPYC)."]}}